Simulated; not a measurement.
{"material": "VB", "space_group": "Cmcm (63)", "method": "Plane-wave PAW DFT in our DFT code, on a perfect, fully ordered crystal, which may really be disordered, or stable only at another pressure or temperature. The main method, r²SCAN, relaxed it at 0 K within its space group, and searched its primitive cell for a lower electronic or magnetic state. Its Fermi surface is in r²SCAN, PBEsol, LAK (the meta-GGA of Lebeda, Aschebrock and Kümmel) and HSE06, all from that structure and any moments, with no further search. Spin–orbit coupling is left out unless it's named. The interpolated bands were cut into sheets at a row of energies, for a thermal mean at 295 K, and Chambers's formula was summed over the electrons' semiclassical orbits on them, without magnetic breakdown. Except in any section on phonons, the scattering isn't calculated. Every state is assumed to have either the same mean free path λ or the same relaxation time, whose size then cancels from the weak-field Hall coefficient.", "definitions": "The Hall tensor R is that of E = (R B) × J, and is negative for electrons. Its mean is a third of its trace. The Hall density is 1/|eR|, from that mean, and counts the carriers only for a single round pocket. ρλ is the resistivity times an equal path, and its mean is that of the mean conductivity. The Hall mobility is the size of the mean R over the mean resistivity, so in an anisotropic metal it mixes directions. It's left out where the anisotropy is extreme, or puts it above the mobility for every choice of axes. The ballistic conductance is per area of the named plane. x lies along a, y in the plane of a and b, and z at right angles to both.", "tests": "Our tests, as shares of a Hall tensor's largest component (or of 0.5e-10 m³/C, if that is more), for assumed scattering: in the main method, finer meshes and sheets moved about 4,000 metals' tensors at 0 K by a median 0.3%, about one in 100 by over 10%, and the worst by 56%. Our own sum over the triangles stands in for the orbits where the usual sheets failed, where ρλ differs over tenfold between directions, or where the tensors at 0 and 295 K lie very far apart. In PBEsol, VASP with BoltzTraP2 repeated 131 cells of up to 8 atoms within a median 2.5% for equal paths and 5% for equal times, though a tenth were over about 20% off, and the worst 73%. The finer settings moved the mean transverse magnetoresistance at 100 T nm by a median 0.3% of itself and up to 20%, where it's over 0.001%. HSE06's k-mesh is twice as coarse as the others', and neither it nor the phonons' meshes were tested.", "lab_check": "Our Hall coefficients missed their lab check, which was fixed beforehand for equal paths. In 15 nonmagnetic compounds at room temperature, two of them silicides and none an aluminide, the main method's differed from the measured ones by a median 59%, with one sign wrong, and 5 of 14 elements' signs were wrong too. For equal times the compounds' differed by 57%, with no sign wrong. With the phonons' own scattering they differed by 39%, with no sign wrong, in the 14 that gave a value. Most of the measurements are of films or were read off figures, and three doubtful ones were left out. Other studies of three of our worst misses, which we looked for only afterwards, differ from those used by up to tenfold and lie nearer to ours, so these figures may overstate our errors up to twofold.", "series": ["The B–V system: Hall coefficients", "Crystals in Cmcm with 2 B and 2 X in the primitive cell: Hall coefficients"], "with_the_phonons'_scattering": {"method": "The linearised Boltzmann equation was solved at 295 K, at each functional's own 0 K lattice and without spin–orbit coupling, with harmonic phonons and their couplings from density-functional perturbation theory. It leaves out thermal expansion, anharmonicity, defects and all other scattering. The mean free path is ρλ over the resistivity, averaged over three axes.", "by_method": {"r²SCAN": {"Hall_coefficient_1e-10_m3_C": {"field along a": -7.39, "field along b": -2.09, "field along c": -9.34, "mean": -6.27}, "resistivity_uohm_cm": {"along a": 13.2, "along b": 8.67, "along c": 8.83, "mean": 9.85}, "mean_free_path_nm": 13.6, "Hall_mobility_cm2_V_s": 64.0, "cell_lengths_A": [3.03, 8.003, 2.957]}, "PBEsol": {"Hall_coefficient_1e-10_m3_C": {"field along a": -6.47, "field along b": -1.66, "field along c": -8.01, "mean": -5.38}, "resistivity_uohm_cm": {"along a": 11.7, "along b": 7.74, "along c": 7.91, "mean": 8.8}, "mean_free_path_nm": 14.5, "Hall_mobility_cm2_V_s": 61.0, "cell_lengths_A": [3.015, 7.97, 2.947]}, "RPBE": {"Hall_coefficient_1e-10_m3_C": {"field along a": -6.83, "field along b": -2.06, "field along c": -8.6, "mean": -5.83}, "resistivity_uohm_cm": {"along a": 13.9, "along b": 9.04, "along c": 9.21, "mean": 10.3}, "mean_free_path_nm": 12.9, "Hall_mobility_cm2_V_s": 57.0, "cell_lengths_A": [3.065, 8.081, 2.984]}}, "the_resistivity's_lab_check": "This method missed its lab check. At room temperature the main method differed from the measured phonon-limited resistivities of 10 compounds by a factor of 1.6 on average (7 too low). Studies of one compound can differ by 70%. It differed from 16 less certain values, most of which include defects' resistance, by a factor of 1.9 on average (15 too low)."}, "Hall_coefficient_at_295_K_for_assumed_scattering_1e-10_m3_C": {"r²SCAN": {"equal_mean_free_paths": {"field along a": -5.91, "field along b": -3.15, "field along c": -8.93, "mean": -6.0}, "equal_relaxation_times": {"field along a": -6.57, "field along b": -3.32, "field along c": -10.2, "mean": -6.68}}, "PBEsol": {"equal_mean_free_paths": {"field along a": -5.48, "field along b": -2.9, "field along c": -8.03, "mean": -5.47}, "equal_relaxation_times": {"field along a": -6.0, "field along b": -3.08, "field along c": -9.08, "mean": -6.05}}, "LAK": {"equal_mean_free_paths": {"field along a": -6.15, "field along b": -3.28, "field along c": -9.37, "mean": -6.27}, "equal_relaxation_times": {"field along a": -6.91, "field along b": -3.45, "field along c": -10.8, "mean": -7.04}}, "HSE06": {"equal_mean_free_paths": {"field along a": -7.04, "field along b": -3.92, "field along c": -10.9, "mean": -7.27}, "equal_relaxation_times": {"field along a": -8.05, "field along b": -3.79, "field along c": -12.3, "mean": -8.06}}}, "its_mean_for_equal_paths": {"sign": "All 4 methods with a value have it negative, though they share that assumption.", "range_across_methods_1e-10_m3_C": 1.8, "as_percent_of_their_mean_size": 29.0}, "from_that_mean": {"r²SCAN": {"sign": "as of electrons", "Hall_density_1e22_per_cm3": 1.04, "Hall_density_per_atom": 0.0933, "Hall_mobility_for_each_nm_of_path_cm2_V_s": 4.48}, "PBEsol": {"sign": "as of electrons", "Hall_density_1e22_per_cm3": 1.14, "Hall_density_per_atom": 0.102, "Hall_mobility_for_each_nm_of_path_cm2_V_s": 4.25}, "LAK": {"sign": "as of electrons", "Hall_density_1e22_per_cm3": 0.996, "Hall_density_per_atom": 0.0893, "Hall_mobility_for_each_nm_of_path_cm2_V_s": 4.6}, "HSE06": {"sign": "as of electrons", "Hall_density_1e22_per_cm3": 0.858, "Hall_density_per_atom": 0.0769, "Hall_mobility_for_each_nm_of_path_cm2_V_s": 5.01}}, "by_band_in_r²SCAN_for_equal_paths": {"about": "The bands near the Fermi level, upwards in energy, but for those with next to no part. Two that a screw axis sticks together on a face of the zone count as one.", "bands": [{"percent_of_the_conductivity": 31.3, "part_of_the_mean_Hall_coefficient_1e-10_m3_C": 1.09}, {"percent_of_the_conductivity": 68.7, "part_of_the_mean_Hall_coefficient_1e-10_m3_C": -7.09}]}, "magnetoresistance": {"about": "The rise of the resistivity in a field, in % and to no finer than 0.001, for equal paths. It depends only on the field times the path. A mean is over fields and currents along x, y and z. These values have no lab check.", "transverse_mean": {"r²SCAN": {"100 T nm": 1.4, "1000 T nm": 47.0}, "PBEsol": {"100 T nm": 1.3, "1000 T nm": 45.0}, "LAK": {"100 T nm": 1.4, "1000 T nm": 48.0}, "HSE06": {"100 T nm": 1.6, "1000 T nm": 51.0}}, "longitudinal_mean": {"r²SCAN": {"100 T nm": 0.96, "1000 T nm": 30.0}, "PBEsol": {"100 T nm": 0.9, "1000 T nm": 30.0}, "LAK": {"100 T nm": 0.99, "1000 T nm": 30.0}, "HSE06": {"100 T nm": 1.1, "1000 T nm": 31.0}}, "in_r²SCAN_at_100_T_nm": {"field along x": {"current along x": 1.2, "current along y": 1.6, "current along z": 1.4}, "field along y": {"current along x": 1.7, "current along y": 0.72, "current along z": 1.5}, "field along z": {"current along x": 1.0, "current along y": 1.2, "current along z": 0.9}}}, "Fermi_surface": {"r²SCAN": {"rho_lambda_1e-16_ohm_m2": {"along a": 18.0, "along b": 11.9, "along c": 11.8, "mean": 13.4}, "mean_speed_1e5_m_s": 4.68, "ballistic_conductance_1e15_S_m2": {"(001)": 0.606, "(100)": 0.472, "(010)": 0.599, "(110)": 0.491, "(101)": 0.536, "(011)": 0.607, "(111)": 0.541}}, "PBEsol": {"rho_lambda_1e-16_ohm_m2": {"along a": 17.3, "along b": 11.4, "along c": 11.4, "mean": 12.9}, "mean_speed_1e5_m_s": 4.49, "ballistic_conductance_1e15_S_m2": {"(001)": 0.63, "(100)": 0.493, "(010)": 0.629, "(110)": 0.513, "(101)": 0.555, "(011)": 0.631, "(111)": 0.561}}, "LAK": {"rho_lambda_1e-16_ohm_m2": {"along a": 18.4, "along b": 12.2, "along c": 11.9, "mean": 13.6}, "mean_speed_1e5_m_s": 4.73, "ballistic_conductance_1e15_S_m2": {"(001)": 0.597, "(100)": 0.463, "(010)": 0.586, "(110)": 0.481, "(101)": 0.528, "(011)": 0.597, "(111)": 0.533}}, "HSE06": {"rho_lambda_1e-16_ohm_m2": {"along a": 19.6, "along b": 13.2, "along c": 12.5, "mean": 14.5}, "mean_speed_1e5_m_s": 5.67, "ballistic_conductance_1e15_S_m2": {"(001)": 0.564, "(100)": 0.432, "(010)": 0.546, "(110)": 0.447, "(101)": 0.504, "(011)": 0.564, "(111)": 0.507}}}, "at_0_K": {"Hall_coefficient_1e-10_m3_C": {"r²SCAN": {"equal_mean_free_paths": {"field along a": -5.92, "field along b": -2.86, "field along c": -8.86, "mean": -5.88}, "equal_relaxation_times": {"field along a": -6.63, "field along b": -3.2, "field along c": -10.2, "mean": -6.68}}}, "largest_change_of_a_component_with_finer_meshes_and_sheets_in_r²SCAN": {"equal_mean_free_paths": {"1e-10_m3_C": 0.011, "percent_of_the_largest_component": 0.1}, "equal_relaxation_times": {"1e-10_m3_C": 0.012, "percent_of_the_largest_component": 0.1}}}, "copper_calculated_likewise": {"Hall_coefficient_at_295_K_1e-10_m3_C": {"with_the_phonons'_scattering": {"r²SCAN": -0.399, "PBEsol": -0.389, "RPBE": -0.477}, "equal_mean_free_paths": {"r²SCAN": -0.357, "PBEsol": -0.358, "LAK": -0.35, "HSE06": -0.375}, "equal_relaxation_times": {"r²SCAN": -0.452, "PBEsol": -0.453, "LAK": -0.444, "HSE06": -0.472}}, "transverse_magnetoresistance_at_100_T_nm_percent": {"r²SCAN": 0.027, "PBEsol": 0.027, "LAK": 0.027, "HSE06": 0.028}}, "structure_in_r²SCAN": {"conventional_cell": {"lengths_A": [3.0302, 8.0028, 2.9571], "angles_deg": [90.0, 90.0, 90.0]}, "primitive_vectors_A": [[1.5151, -4.0014, 0.0], [1.5151, 4.0014, 0.0], [0.0, 0.0, 2.9571]], "fractional_sites": [["V", 0.8524, 0.1476, 0.25], ["V", 0.1476, 0.8524, 0.75], ["B", 0.5627, 0.4373, 0.25], ["B", 0.4373, 0.5627, 0.75]]}, "run_times": ["r²SCAN relaxation of the crystal, with a search for lower electronic states, in our DFT code (4 atoms): 133 s on 32 vCPUs (AMD EPYC 9755).", "r²SCAN Fermi sheets at 295 K, with their orbits in a magnetic field, in our DFT code (4 atoms): 297 s on 16 vCPUs (Intel Xeon).", "r²SCAN Fermi sheets at 0 K, with their orbits in a magnetic field, in our DFT code, 2 runs (4 atoms): 16 to 55 s each on 16 vCPUs (AMD EPYC, AMD EPYC 9755).", "PBEsol Fermi sheets at 295 K, with their orbits in a magnetic field, in our DFT code (4 atoms): 92 s on 16 vCPUs (Intel Xeon).", "LAK Fermi sheets at 295 K, with their orbits in a magnetic field, in our DFT code (4 atoms): 95 s on 16 vCPUs (Intel Xeon).", "HSE06 Fermi sheets at 295 K, with their orbits in a magnetic field, in our DFT code (4 atoms): 106 s on 16 vCPUs (Intel Xeon).", "r²SCAN phonons and their Hall coefficient, in our DFT code (4 atoms): 1,033 s on 32 vCPUs (Intel Xeon).", "PBEsol relaxation of the crystal, with a search for lower electronic states, in our DFT code (4 atoms): 115 s on 32 vCPUs (Intel Xeon).", "PBEsol phonons and their Hall coefficient, in our DFT code (4 atoms): 1,049 s on 32 vCPUs (Intel Xeon).", "RPBE relaxation of the crystal, with a search for lower electronic states, in our DFT code (4 atoms): 80 s on 32 vCPUs (AMD EPYC 9755).", "RPBE phonons and their Hall coefficient, in our DFT code (4 atoms): 1,637 s on 32 vCPUs (AMD EPYC)."]}